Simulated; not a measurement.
{"formula": "Sc2CO", "space_group": "R-3m", "property": "orbital make-up of the electronic states", "method": {"name": "r²SCAN, with Löwdin's projections of the states", "program": "our DFT code", "known_error": "In our tests on 61 crystals, our DFT code and VASP agreed within 0.05 eV on a centre and 1 point on a share nine times in ten, but another choice of orbitals often changes a share by 10 to 60% of itself, and typically moves a centre by 0.1 eV, or by 0.3 for an early metal's d and 0.7 for a metal's p."}, "notes": ["Our DFT code projects the states on free atoms' orbitals, made orthogonal by Löwdin's method, and our own script averages over energy, so counts and shares are approximate.", "A shell's centre is the mean energy of the middle 80% of its filled states, over all its element's atoms, and its marks are the means around their 10% and 90% points. Its count includes its share of the bonds, so a formally empty shell has one too.", "What a shell has below the lowest energy that is counted, as in the 2s bands of N, O and F, is left out, so its count can be short.", "Energies are from the Fermi level, and states are counted down to −12 eV. A shell may have gaps between its marks, so its centre is a mean and needn't be a level. Weight in a distant band can pull a mark far out, and the centre too.", "Densities of states are of both spins, and are converged to about 5%, except beside narrow peaks and in dips. Those at the Fermi level are averaged over about 0.1 eV, so beside a steep edge they take in its tail.", "The rest of the states lies in shells that aren't named, such as most elements' outer s, or in no orbital, as between the atoms. Most metals' empty p shells aren't projected on, so their neighbours' counts and shares take in part of that weight.", "The d shell of Sc is wide enough to take in part of the neighbours' states, so its weight in the filled states and at the Fermi level can be too high."], "caution": "The crystal's structure or ground state is in some doubt; see the notes after the results.", "structure": {"cell": {"a": 3.235, "c": 15.846}, "sites": [["Sc", "6c", 0, 0, 0.2536], ["C", "3a", 0, 0, 0], ["O", "3b", 0, 0, 0.5]], "relaxed_in": "r²SCAN", "starting_structure": "a calculated one from the Materials Project"}, "values": {"filled_shells": {"Sc 3d": {"electrons_per_atom": 1.6, "centre_eV": -2.76, "lower_mark_eV": -7.6, "upper_mark_eV": -0.7}, "C 2p": {"electrons_per_atom": 3.5, "centre_eV": -1.56, "lower_mark_eV": -2.7, "upper_mark_eV": -0.7}, "O 2p": {"electrons_per_atom": 5.0, "centre_eV": -4.98, "lower_mark_eV": -5.8, "upper_mark_eV": -3.9}}, "states_at_the_fermi_level_per_eV_per_atom": 0.022, "mean_states_per_eV_per_atom_in_ranges_from_the_fermi_level": {"−1.5 to 0 eV": 0.5, "−0.3 to 0 eV": 0.055, "0 to 0.3 eV": 0.024, "0 to 1.5 eV": 0.1}, "shares_at_the_fermi_level_percent": {"Sc 3d": 51, "C 2p": 39, "O 2p": 9, "the rest": 1}, "states_at_the_fermi_level_per_eV_per_atom_of_its_element": {"Sc 3d": 0.022, "C 2p": 0.034, "O 2p": 0.007}}, "ground_state": {"method": "r²SCAN", "program": "our DFT code", "energy_above_hull_meV_per_atom": 20, "magnetic_order": "none"}, "notes_on_the_results": {"notes": ["Within 1.5 eV of the Fermi level the density of states, per eV and atom and averaged over about 0.1 eV, is highest (1.00) at −1.40 eV. It stays above half of that from −2.03 to −1.07 eV, which reaches beyond those 1.5 eV. Within 1.5 eV of the Fermi level it is lowest (0.016) at +0.05 eV.", "The remaining notes are on the crystal's structure and ground state.", "The crystal lies 20 meV per atom above another structure of this formula, one from our own calculations in space group I4_1/amd.", "The ground state's bands, in r²SCAN, touch or overlap only slightly, and that functional can close a real gap."]}, "run_times": {"this_property": ["Our DFT code, r²SCAN single point with density of states (4 atoms, 13×13×13 k-mesh, 24×24×24 k-mesh for the density of states): 8 s on 16 vCPUs (AMD EPYC)."]}}